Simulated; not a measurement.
{"formula": "C8H8BF2LiN2O4", "space_group": "P2_1/m", "property": "band gap under pressure", "method": {"name": "r²SCAN+rVV10, from cells of slightly less and more volume with the shape and atoms relaxed, at 0 K", "program": "dft", "known_error": "In our tests of r²SCAN on nine mostly stiff crystals without moments, the gap's dE/d ln V was on average 1.0 eV from the measured one and its dE/dP 7 meV per GPa, though a soft crystal's error per GPa can be many times that."}, "notes": ["The remaining notes are on the crystal's structure and ground state.", "The gap in r²SCAN+rVV10 is typically 20 to 30% too narrow, by our tests."], "caution": "Some of these results are doubtful; see the notes after them.", "structure": {"cell": {"a": 6.195, "b": 15.369, "c": 6.029, "beta": 115.08}, "sites": [["Li", "2e", 0.1846, 0.25, 0.4285], ["B", "2e", 0.6415, 0.25, 0.9575], ["C", "4f", 0.0764, 0.6089, 0.3712], ["C", "4f", 0.1105, 0.5275, 0.03], ["C", "4f", 0.2271, 0.5539, 0.3006], ["C", "4f", 0.4305, 0.2002, 0.1634], ["O", "4f", 0.3341, 0.1568, 0.2631], ["O", "4f", 0.4493, 0.6729, 0.956], ["N", "4f", 0.0425, 0.1524, 0.571], ["H", "4f", 0.0667, 0.5854, 0.9148], ["H", "4f", 0.2443, 0.0092, 0.9956], ["H", "4f", 0.2696, 0.4957, 0.4158], ["H", "4f", 0.393, 0.5895, 0.3446], ["F", "2e", 0.5485, 0.25, 0.7046], ["F", "2e", 0.8874, 0.25, 0.0605]], "relaxed_in": "r²SCAN+rVV10", "starting_structure": "a measured one from the Crystallography Open Database"}, "values": {"gap_slope_with_pressure_meV_per_GPa": -30.8, "gap_slope_with_log_volume_eV": 0.49, "least_direct_gap_slope_with_log_volume_eV": 0.64, "hydrostatic_bulk_modulus_GPa": 16.1}, "ground_state": {"method": "r²SCAN+rVV10", "program": "dft", "energy_above_hull_meV_per_atom": 227, "band_gap_eV": 4.21, "magnetic_order": "none"}, "notes_on_the_results": {"notes": ["With 2% less and more volume (steps of 0.02 in ln V), and the shape and atoms relaxed, the pressure changes by +0.35 and −0.29 GPa, which is a bulk modulus of 16.1 GPa. Each 1% of volume changes a by 0.16%, b by 0.32% and c by 0.46%, and the angles too.", "The r²SCAN+rVV10 gap changes by −10 meV when squeezed and by +9 meV when stretched, so dE/d ln V is 0.49 eV and dE/dP is −30.8 meV per GPa.", "The least direct gap changes by −14 meV when squeezed and by +12 meV when stretched, so its dE/d ln V is 0.64 eV and its dE/dP is −39.8 meV per GPa.", "A slope of under 1 eV in the volume is within the method's error, so even its sign is unsure.", "The remaining notes are on the crystal's structure and ground state.", "Its volume ends 6% smaller than in the measured structure from which it began."]}, "run_times": {"this_property": ["r²SCAN+rVV10 relaxation in a fixed cell, 9 runs (52 atoms, 72 k-points): from 25 s (1 step) to 56 s (7 steps) on 16 vCPUs (AMD EPYC), summing to 6.0 min.", "r²SCAN+rVV10 single point with band energies, 3 runs (52 atoms, 20 k-points, bands at 32 k-points): 14 to 15 s each on 16 vCPUs (AMD EPYC), summing to 43 s.", "Together these used 1.8 vCPU-hours."]}}